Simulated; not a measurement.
{"material": "amorphous Ge₂₁Te₇₉", "family": "infrared chalcogenide glasses", "design": {"base": "Te", "second": "Ge", "second_percent": 21, "third": null, "third_percent": 0, "fourth": null, "fourth_percent": 0}, "nominal_atomic_percent": {"Ge": 21.0, "Te": 79.0}, "method": "One cell of this glass, which learned potentials quenched from the melt and DFT then relaxed. One cell's values scatter about the glass's. The melts were cooled under a load, which was chosen to bring six trial glasses near their measured densities. So fast a quench leaves more disorder than a real glass has, and the composition may really crystallise or unmix. VASP then calculated the cells in r²SCAN+rVV10 at one k-point, without spin. A cell counts as relaxed if no force is over 0.15 eV/Å. A learned potential proposes how the ions follow a strain or a field, and directions in which it slides are pinned. That can leave one cell's modulus a fifth too high. The moduli are Voigt's averages, an upper bound. Neighbours are counted within 0.4 Å of the sum of their covalent radii but not across four-membered rings, and their means are over the atoms. The mean bond length averages each kind of bond's median. The formation energy is from the elements' crystals and molecules, whose runs had their own cutoff and k-meshes, with no correction. The electrons' responses are plain r²SCAN's. The spectrum is of independent electrons on a finer mesh, with the empty bands raised by HSE06's shift. Tauc's line is fitted where α is 100,000 to 400,000 per cm. The index is at 1550 nm, from that spectrum alone. The index leaves out the defects' absorption, below the Tauc gap or under 0.25 eV in r²SCAN. A nearly gapless cell's index can be a fifth from the others'.", "check_against_measurements": {"summary": "Against measurements on chalcogenide films and glasses, this method's mean error, and its root-mean-square error in a change, were: density 3% low and 4% (32 cases, and 1 with no value); Young's modulus 14% low and 20% (32 cases); index 7% high and 11% (18 cases); dielectric constant κ 4% high and 24% (8 cases, and 2 with no value); Tauc gap 22% low and 29% (27 cases). Over amorphous materials of all sorts, they were 1% high and 2% for 50 bond lengths, and 1% high and 13% for 53 coordination numbers. Between like materials the Tauc gap did no better than predicting no change. There were too few cases to judge dielectric constant κ. No formation energy or thermal conductivity was compared.", "properties": {"density": {"bar": "met", "least_change_taken_as_resolved": "10%"}, "Young's modulus": {"bar": "missed, with an error in a change of 20%, against a bar of 13% and 44% for predicting no change", "least_change_taken_as_resolved": "22%"}, "refractive index": {"bar": "missed, with an error in a change of 11%, against a bar of 3.5% and 22% for predicting no change", "least_change_taken_as_resolved": "13%"}, "mean bond length": {"bar": "missed, with an error in a change of 2.7% among films, against a bar of 2% and 22% for predicting no change", "least_change_taken_as_resolved": "4%"}, "mean coordination number": {"bar": "missed, with an error in a change of 13% (15% among films), against a bar of 10% and 69% for predicting no change", "least_change_taken_as_resolved": "17%"}}, "failed": {"Tauc gap, between like materials": "an error in a change of 29%, against a bar of 9% and 24% for predicting no change"}}, "atoms_in_the_cell": {"Ge": 21, "Te": 79}, "density_g_per_cm3": 5.471, "youngs_modulus_gpa": 17.647, "mean_coordination": 2.58, "mean_bond_length_angstrom": 2.723, "formation_energy_ev_per_atom": 0.083, "refractive_index": 4.372, "tauc_gap_ev": 0.545, "bulk_modulus_gpa": 16.968, "shear_modulus_gpa": 6.651, "hse06_gap_between_levels_at_gamma_ev": 0.288, "failures": ["It gave no response to a field. Its gap in r²SCAN is under 0.25 eV, which is too narrow for a finite field."], "structure_from_the_learned_potential": {"cubic_cell_side_angstrom": 15.157, "positions_angstrom": {"Ge": [[11.594, 5.508, 1.71], [8.398, 8.943, 14.392], [3.516, 5.731, 5.077], [12.348, 1.736, 3.404], [3.072, 8.271, 2.17], [1.607, 9.686, 8.196], [15.156, 0.663, 13.797], [14.023, 1.301, 7.202], [9.584, 12.267, 13.922], [6.848, 13.951, 12.056], [0.948, 0.258, 1.864], [13.854, 14.4, 10.522], [4.965, 0.531, 1.905], [0.6, 4.688, 13.05], [14.243, 11.066, 9.852], [3.036, 2.756, 14.813], [10.43, 0.444, 13.033], [10.394, 14.665, 6.45], [15.152, 11.536, 1.067], [14.292, 6.787, 9.923], [3.764, 12.074, 10.046]], "Te": [[14.888, 3.735, 6.662], [9.624, 7.194, 6.031], [6.559, 13.183, 14.514], [13.291, 5.607, 3.628], [14.138, 13.923, 1.087], [12.855, 4.746, 9.076], [12.904, 10.339, 0.379], [13.194, 4.371, 13.49], [9.407, 6.777, 2.325], [5.841, 9.612, 14.283], [9.528, 10.521, 0.939], [7.946, 3.253, 1.943], [9.317, 14.119, 11.168], [1.744, 5.225, 0.217], [10.785, 2.994, 1.358], [11.526, 1.525, 7.875], [1.504, 15.106, 4.422], [5.787, 6.824, 4.481], [0.586, 12.014, 7.777], [10.774, 8.235, 8.315], [6.39, 10.144, 2.16], [6.585, 1.702, 5.669], [0.072, 12.716, 12.008], [3.789, 12.716, 7.48], [6.256, 11.774, 10.764], [4.689, 3.101, 2.276], [9.884, 9.501, 4.43], [1.624, 2.434, 12.278], [6.458, 12.094, 6.887], [9.063, 10.374, 8.624], [12.849, 1.183, 12.073], [5.136, 13.896, 3.898], [7.374, 12.69, 2.848], [8.058, 6.946, 11.412], [1.4, 6.347, 11.17], [10.18, 0.166, 3.904], [2.624, 13.928, 11.521], [12.653, 8.123, 11.385], [14.909, 2.352, 0.807], [5.316, 3.972, 13.622], [8.453, 3.573, 5.077], [3.008, 14.803, 0.335], [9.424, 9.323, 12.057], [3.906, 6.397, 13.796], [3.327, 3.135, 5.061], [2.514, 9.815, 10.661], [7.196, 0.542, 0.554], [5.218, 6.796, 1.742], [10.54, 14.391, 0.14], [10.988, 5.551, 11.086], [12.244, 11.467, 13.071], [5.492, 4.809, 10.598], [5.513, 8.134, 11.731], [5.236, 0.855, 11.91], [8.482, 6.367, 14.888], [3.549, 8.997, 6.571], [12.937, 9.863, 3.829], [6.332, 9.399, 7.699], [10.395, 11.756, 6.119], [6.125, 5.407, 7.843], [2.111, 11.282, 14.73], [12.023, 3.742, 5.28], [14.775, 8.053, 7.699], [7.954, 0.031, 7.383], [3.738, 10.608, 3.093], [12.201, 12.846, 9.356], [8.848, 4.565, 7.758], [9.39, 3.155, 10.512], [0.468, 0.498, 9.068], [1.685, 8.565, 15.06], [14.042, 14.727, 5.207], [11.65, 12.498, 3.626], [3.076, 6.296, 7.581], [12.766, 6.74, 14.826], [0.471, 10.881, 3.522], [2.347, 3.205, 7.799], [9.101, 2.661, 13.225], [5.689, 2.202, 9.539], [1.579, 6.857, 3.748]]}}, "structure_relaxed_by_dft": {"cubic_cell_side_angstrom": 15.215, "positions_angstrom": {"Ge": [[11.542, 5.383, 1.67], [8.401, 8.984, 14.544], [3.522, 5.761, 5.14], [12.358, 1.638, 3.296], [3.033, 8.317, 2.198], [1.7, 9.771, 8.08], [0.013, 0.551, 13.822], [14.158, 1.369, 7.204], [9.541, 12.339, 14.042], [6.845, 14.044, 12.145], [1.012, 0.106, 1.807], [13.961, 14.498, 10.485], [4.89, 0.451, 1.924], [0.536, 4.673, 13.087], [14.404, 11.044, 9.844], [3.126, 2.711, 14.633], [10.529, 0.464, 13.226], [10.378, 14.669, 6.579], [15.116, 11.504, 0.897], [14.418, 6.858, 9.932], [3.808, 12.247, 9.979]], "Te": [[14.946, 3.843, 6.678], [9.747, 7.256, 6.077], [6.517, 13.341, 14.608], [13.462, 5.316, 3.39], [14.185, 13.928, 1.004], [12.94, 4.861, 9.025], [12.873, 10.307, 0.271], [13.182, 4.358, 13.533], [9.459, 6.778, 2.464], [5.866, 9.731, 14.354], [9.509, 10.601, 1.055], [7.206, 3.346, 2.143], [9.363, 14.252, 11.34], [1.794, 5.057, 0.19], [10.637, 2.92, 1.336], [11.649, 1.429, 7.899], [1.531, 14.984, 4.352], [5.833, 6.766, 4.46], [0.55, 12.054, 7.628], [10.871, 8.356, 8.422], [6.365, 10.149, 2.113], [6.673, 1.548, 5.972], [0.12, 12.77, 11.936], [3.748, 12.75, 7.359], [6.304, 11.95, 10.695], [4.383, 3.065, 2.298], [10.065, 9.648, 4.594], [1.491, 2.401, 12.265], [6.422, 12.134, 6.806], [9.292, 10.583, 8.698], [12.966, 1.149, 12.175], [5.279, 13.95, 3.959], [7.427, 12.669, 2.733], [8.063, 7.044, 11.526], [1.43, 6.291, 11.191], [10.18, 0.092, 4.024], [2.686, 14.026, 11.589], [12.826, 8.302, 11.369], [14.98, 2.233, 0.772], [5.299, 4.106, 13.613], [8.343, 3.563, 5.152], [3.077, 14.509, 0.411], [9.531, 9.334, 12.236], [3.871, 6.507, 13.89], [3.344, 3.136, 5.26], [2.576, 9.954, 10.547], [7.046, 0.768, 0.51], [5.105, 6.764, 1.743], [10.513, 14.429, 0.241], [11.066, 5.74, 11.023], [12.229, 11.622, 13.109], [5.606, 4.844, 10.582], [5.521, 8.225, 11.754], [5.185, 0.859, 12.026], [8.378, 6.426, 15.142], [3.741, 9.059, 6.477], [13.044, 9.933, 3.943], [6.331, 9.498, 7.688], [10.905, 11.793, 6.355], [6.231, 5.499, 7.856], [1.899, 11.022, 14.481], [12.083, 3.651, 5.153], [14.939, 8.098, 7.686], [8.194, 0.274, 7.858], [3.68, 10.74, 2.953], [12.264, 12.799, 9.533], [8.915, 4.554, 7.76], [9.701, 3.197, 10.635], [0.561, 0.588, 9.074], [1.504, 8.422, 15.213], [14.129, 14.874, 5.206], [11.752, 12.52, 3.634], [3.208, 6.398, 7.673], [12.633, 6.711, 14.853], [0.5, 10.864, 3.334], [2.312, 3.404, 7.932], [9.414, 2.832, 13.385], [5.554, 2.188, 9.634], [1.562, 7.044, 3.945]]}}, "run_times": ["melt and quench on a learned NEP in LAMMPS, and an anneal on PET-MAD-S 1.6, 6 runs (100 atoms): 791 to 817 s each on 4 vCPUs (AMD EPYC).", "r²SCAN+rVV10 relaxation in VASP, 6 runs (100 atoms): 688 to 1,364 s each on 16 vCPUs (AMD EPYC, Intel Xeon).", "a step, with no result, 4 runs: 82 to 168 s each on 16 vCPUs (AMD EPYC, Intel Xeon).", "r²SCAN+rVV10 elastic constants in VASP, 6 runs (100 atoms): 757 to 1,623 s each on 16 vCPUs (AMD EPYC, Intel Xeon).", "HSE06 levels in VASP, 4 runs (100 atoms): 174 to 304 s each on 16 vCPUs (AMD EPYC, Intel Xeon).", "r²SCAN optical spectrum in VASP, 4 runs (100 atoms): 537 to 743 s each on 16 vCPUs (AMD EPYC, Intel Xeon)."]}